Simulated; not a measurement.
{"material": "Zr₃In on AlAs(001)", "family": "metallic compounds on III–V and II–VI semiconductors", "design": {"semiconductor": "AlAs", "face": "(001)", "contact": "Zr3In"}, "name": "Zr₃In on AlAs(001)", "semiconductor": "AlAs", "semiconductor_face": "(001)", "contact": "Zr3In", "contact_structure": "relaxed from COD 1539279", "contact_space_group": "Pm-3m", "spin": "none, so any magnetic order is left out", "terminating_element": null, "segregated_element": null, "method": "Periodic cells of alternating semiconductor and contact, each with two interfaces and its own orientation of the contact, which takes the strain. The learned potential PET-MAD chose each cell's endings and arrangement. Our DFT code then relaxed all but the semiconductor's middle in r²SCAN (PAW, 480 eV). A barrier joins r²SCAN's Fermi level to the bulk's HSE06 band edges through the electrostatic potential in that middle, with spin–orbit coupling in the valence edge. It and the interface energy are means of the cell's two interfaces. The interface energy is against the bulk semiconductor and the strained contact, whose strain energy is the learned potential's, at the chemical potentials given, which are in the middle of any range that is left free, and against the pure element for any added atoms. That with no reservoir has each cell at the potentials that favour it least, of those that the two crystals allow. A relaxation has settled once its forces are under 0.12 eV/Å and the next step promises under 0.03 eV, or once they are under 0.35 eV/Å and two steps have gained under 0.03 eV.", "check_against_measurements": {"summary": "This method failed its comparison with measurements on such contacts. Against 47 published barriers of cleanly laid contacts on III–V crystals, nearly all pure metals and two on an antimony-covered face, it was 0.30 eV off (root mean square), and 0.19 eV too low on average. The difference between two contacts on one crystal was 0.22 eV off, which is worse than the 0.17 eV of predicting none, though the difference between two semiconductors under one metal did beat that. These compounds, the ordered alloys and interface energies are unchecked. So these values are this method's, and aren't known to be a real contact's.", "properties": {}}, "notes": ["arsenic's chemical potential is against its layers as r²SCAN relaxed them, which lie much further apart than in grey arsenic", "every interface is clean and at 0 K; the search lets the outer 3 to 4 Å of each crystal mix, which for a reactive metal can take up most or all of the contact, as that may be only 11 Å thick", "the search is short and can miss the lowest arrangement, and the barriers have no image lowering or band bending", "the k-mesh is shifted to leave out the zone's centre, so states at a band's very edge aren't sampled; a negative barrier means that the Fermi level lies in the band, and its size is rough", "VASP supplied the band edges' small steps from the k-mesh to the true extrema, and the spin–orbit shift"], "caution": "Some of these results are doubtful; see the notes after them.", "electron_barrier_eV": 0.64, "hole_barrier_eV": 1.36, "hse06_band_gap_eV": 1.99, "interface_energy_J_per_m2": 0.09, "interface_energy_with_no_reservoir_J_per_m2": 0.69, "values_are": "means over the cells", "cells_without_a_result": 0, "barrier_standard_error_eV": 0.14, "barrier_standard_error_is": "from the 0.14 eV by which such a contact's cells usually scatter", "chemical_potentials_against_the_elements_eV": {"Al": -0.63, "As": -0.63, "Zr": -0.2, "In": -0.61}, "cells": [{"contact_face": "(100)", "contact_strains_percent": [0.5, 0.5], "area_angstrom2": 80.6, "formula": "Al40As47In12Zr44", "electron_barrier_eV": 0.64, "hole_barrier_eV": 1.36, "interface_energy_J_per_m2": 0.09, "k_mesh": [4, 4, 1], "largest_force_eV_per_angstrom": 0.084, "relaxation_settled": true, "thickest_mixed_layer_angstrom": 2.0, "contact_atoms": 56, "contact_atoms_over_3.6_angstrom_from_the_semiconductors": 33, "structure_from_the_learned_potential": {"lattice_angstrom": [[4.014, 8.028, 0.0], [-8.028, 4.014, 0.0], [-2.357, -2.484, 39.907]], "species": ["Zr", "Zr", "In", "In", "Zr", "Zr", "In", "In", "Zr", "Zr", "Zr", "Zr", "Zr", "Zr", "Zr", "Zr", "As", "As", "As", "Al", "As", "As", "As", "Zr", "Al", "Al", "Al", "Al", "As", "As", "As", "As", "As", "Al", "Al", "Al", "Al", "Al", "As", "As", "As", "As", "As", "Al", "Al", "Al", "Al", "Al", "As", "As", "As", "As", "As", "Al", "Al", "Al", "Al", "Al", "As", "As", "As", "As", "As", "Al", "Al", "Al", "Al", "Al", "As", "As", "As", "As", "As", "Al", "Al", "Al", "Al", "Al", "As", "As", "As", "As", "As", "Al", "Al", "Al", "Al", "Al", "As", "As", "As", "As", "As", "Al", "Al", "Al", "Al", "Al", "As", "As", "As", "As", "As", "Zr", "Zr", "Zr", "Zr", "Zr", "Zr", "Zr", "As", "Zr", "In", "In", "Zr", "In", "In", "Zr", "Zr", "Zr", "Zr", "Zr", "Zr", "Zr", "Zr", "Zr", "Zr", "In", "In", "In", "In", "Zr", "Zr", "Zr", "Zr", "Zr", "Zr", "Zr", "Zr", "Zr", "Zr", "Zr", "Zr"], "cartesian_positions_angstrom": [[-1.857, 5.509, -15.725], [0.172, 9.592, -15.677], [-2.889, 8.645, -15.635], [1.166, 6.564, -15.601], [-3.881, 11.65, -15.569], [-5.903, 7.532, -15.513], [-4.908, 4.559, -15.521], [-0.881, 2.496, -15.532], [-3.501, 6.575, -13.49], [-0.78, 7.683, -13.442], [-0.044, 4.492, -13.43], [-1.845, 10.473, -13.355], [-4.903, 9.8, -13.345], [-2.988, 3.486, -13.308], [2.028, 8.683, -13.052], [-6.796, 5.217, -12.816], [-5.758, 7.53, -12.69], [0.746, 6.39, -11.664], [-0.746, 2.676, -11.51], [-2.736, 8.326, -11.44], [-0.098, 9.666, -11.429], [-4.275, 4.959, -11.383], [-3.635, 10.865, -11.18], [-1.772, 5.551, -10.812], [-6.203, 5.892, -10.062], [2.325, 6.126, -9.899], [-2.263, 2.05, -9.747], [-1.777, 10.194, -9.616], [-2.045, 7.846, -8.785], [-5.986, 7.99, -8.697], [-2.091, 4.116, -8.477], [2.045, 8.045, -8.438], [-5.995, 4.156, -8.297], [-3.997, 7.976, -7.215], [0.002, 4.009, -7.188], [-0.057, 7.985, -7.171], [4.009, 8.032, -6.967], [-3.976, 4.072, -6.96], [-0.015, 9.995, -5.704], [-4.004, 6.089, -5.641], [-4.015, 9.964, -5.709], [0.008, 2.057, -5.672], [-0.01, 6.0, -5.726], [2.007, 6.021, -4.257], [-2.007, 2.007, -4.257], [-2.007, 6.021, -4.257], [-2.007, 10.034, -4.257], [-6.021, 6.021, -4.257], [2.007, 8.028, -2.838], [-2.007, 4.014, -2.838], [-2.007, 8.028, -2.838], [-6.021, 4.014, -2.838], [2.007, 4.014, -2.838], [-4.014, 8.028, -1.419], [4.014, 8.028, -1.419], [0.0, 4.014, -1.419], [0.0, 8.028, -1.419], [-4.014, 4.014, -1.419], [-4.014, 10.034, 0.0], [0.0, 2.007, 0.0], [0.0, 6.021, 0.0], [-4.014, 2.007, 0.0], [-4.014, 6.021, 0.0], [-2.007, 6.021, 1.419], [-2.007, 10.034, 1.419], [-6.021, 6.021, 1.419], [2.007, 6.021, 1.419], [-2.007, 2.007, 1.419], [-2.007, 8.028, 2.838], [-6.021, 4.014, 2.838], [2.007, 4.014, 2.838], [2.007, 8.028, 2.838], [-2.007, 4.014, 2.838], [0.0, 4.014, 4.257], [0.0, 8.028, 4.257], [-4.014, 4.014, 4.257], [-4.014, 8.028, 4.257], [0.0, 0.0, 4.257], [-0.041, 6.02, 5.677], [-4.007, 1.996, 5.679], [-3.996, 6.03, 5.686], [-3.98, 10.034, 5.694], [-0.016, 2.011, 5.714], [1.988, 6.03, 7.017], [-6.002, 6.032, 7.078], [-1.963, 9.966, 7.122], [-2.04, 2.009, 7.131], [-2.018, 6.045, 7.148], [2.018, 4.07, 8.459], [-5.951, 3.989, 8.471], [1.969, 7.979, 8.51], [-2.099, 4.022, 8.578], [-1.895, 8.012, 8.649], [-3.976, 11.961, 9.765], [-0.005, 4.023, 9.82], [-4.015, 8.155, 9.886], [-4.09, 4.22, 10.06], [0.168, 8.011, 10.205], [-0.168, 1.925, 11.136], [-4.568, 6.231, 11.373], [-3.773, 10.135, 11.409], [-0.207, 5.825, 11.495], [-4.215, 3.006, 12.273], [-6.529, 4.356, 12.716], [-0.905, 8.404, 12.846], [2.106, 6.82, 13.04], [-2.596, 5.199, 13.047], [0.683, 3.619, 13.087], [-1.965, 1.861, 13.072], [-4.179, 8.116, 13.189], [-0.216, 6.056, 14.397], [-4.321, 3.137, 15.136], [-5.269, 6.048, 15.228], [-3.172, 10.166, 15.286], [-0.145, 0.969, 15.336], [0.876, 8.369, 15.488], [-1.348, 3.764, 15.484], [-2.357, 7.211, 15.455], [1.993, 5.026, 15.524], [-6.202, 4.083, 17.59], [-2.251, 2.082, 17.752], [-4.22, 8.089, 17.687], [-0.235, 6.095, 17.538], [2.824, 7.109, 17.656], [-1.227, 9.166, 17.648], [0.804, 3.038, 17.65], [-3.282, 5.064, 17.59], [-3.219, 10.124, 19.854], [0.773, 8.082, 19.839], [-5.236, 6.078, 19.866], [-1.219, 4.1, 19.84], [-0.214, 1.074, 19.87], [-4.234, 3.09, 19.91], [1.784, 5.089, 19.83], [-2.227, 7.089, 19.827], [-6.276, 4.089, 22.13], [-2.204, 2.033, 22.097], [-4.234, 8.127, 22.059], [-0.2, 6.098, 22.044], [2.788, 7.088, 22.067], [-1.231, 9.089, 22.045], [0.778, 3.096, 22.075], [-3.208, 5.093, 22.066]]}, "structure_relaxed_in_r2scan": {"lattice_angstrom": [[4.014, 8.028, 0.0], [-8.028, 4.014, 0.0], [-2.354, -2.498, 39.928]], "species": ["Zr", "Zr", "In", "In", "Zr", "Zr", "In", "In", "Zr", "Zr", "Zr", "Zr", "Zr", "Zr", "Zr", "Zr", "As", "As", "As", "Al", "As", "As", "As", "Zr", "Al", "Al", "Al", "Al", "As", "As", "As", "As", "As", "Al", "Al", "Al", "Al", "Al", "As", "As", "As", "As", "As", "Al", "Al", "Al", "Al", "Al", "As", "As", "As", "As", "As", "Al", "Al", "Al", "Al", "Al", "As", "As", "As", "As", "As", "Al", "Al", "Al", "Al", "Al", "As", "As", "As", "As", "As", "Al", "Al", "Al", "Al", "Al", "As", "As", "As", "As", "As", "Al", "Al", "Al", "Al", "Al", "As", "As", "As", "As", "As", "Al", "Al", "Al", "Al", "Al", "As", "As", "As", "As", "As", "Zr", "Zr", "Zr", "Zr", "Zr", "Zr", "Zr", "As", "Zr", "In", "In", "Zr", "In", "In", "Zr", "Zr", "Zr", "Zr", "Zr", "Zr", "Zr", "Zr", "Zr", "Zr", "In", "In", "In", "In", "Zr", "Zr", "Zr", "Zr", "Zr", "Zr", "Zr", "Zr", "Zr", "Zr", "Zr", "Zr"], "cartesian_positions_angstrom": [[-1.878, 5.522, -15.727], [0.123, 9.6, -15.697], [-2.91, 8.632, -15.64], [1.165, 6.59, -15.588], [-3.874, 11.656, -15.537], [-5.924, 7.552, -15.537], [-4.944, 4.582, -15.541], [-0.886, 2.504, -15.557], [-3.492, 6.544, -13.489], [-0.787, 7.658, -13.482], [-0.066, 4.488, -13.433], [-1.853, 10.453, -13.376], [-4.893, 9.866, -13.317], [-3.009, 3.493, -13.371], [1.991, 8.711, -13.135], [-6.816, 5.183, -12.805], [-5.757, 7.526, -12.735], [0.68, 6.419, -11.616], [-0.74, 2.672, -11.506], [-2.767, 8.328, -11.429], [-0.095, 9.694, -11.421], [-4.249, 4.939, -11.363], [-3.636, 10.849, -11.111], [-1.777, 5.536, -10.782], [-6.211, 5.902, -10.067], [2.301, 6.122, -9.899], [-2.245, 2.027, -9.754], [-1.769, 10.189, -9.622], [-2.021, 7.852, -8.759], [-5.981, 7.991, -8.686], [-2.068, 4.079, -8.45], [2.05, 8.035, -8.416], [-5.977, 4.154, -8.289], [-3.987, 7.983, -7.219], [0.022, 4.003, -7.178], [-0.047, 7.987, -7.154], [4.023, 8.027, -6.969], [-3.967, 4.073, -6.954], [-0.012, 9.997, -5.685], [-4.002, 6.096, -5.634], [-4.013, 9.963, -5.693], [0.011, 2.052, -5.658], [-0.005, 5.997, -5.708], [2.007, 6.021, -4.257], [-2.007, 2.007, -4.257], [-2.007, 6.021, -4.257], [-2.007, 10.034, -4.257], [-6.021, 6.021, -4.257], [2.007, 8.028, -2.838], [-2.007, 4.014, -2.838], [-2.007, 8.028, -2.838], [-6.021, 4.014, -2.838], [2.007, 4.014, -2.838], [-4.014, 8.028, -1.419], [4.014, 8.028, -1.419], [0.0, 4.014, -1.419], [0.0, 8.028, -1.419], [-4.014, 4.014, -1.419], [-4.014, 10.034, 0.0], [0.0, 2.007, 0.0], [0.0, 6.021, 0.0], [-4.014, 2.007, 0.0], [-4.014, 6.021, 0.0], [-2.007, 6.021, 1.419], [-2.007, 10.034, 1.419], [-6.021, 6.021, 1.419], [2.007, 6.021, 1.419], [-2.007, 2.007, 1.419], [-2.007, 8.028, 2.838], [-6.021, 4.014, 2.838], [2.007, 4.014, 2.838], [2.007, 8.028, 2.838], [-2.007, 4.014, 2.838], [0.0, 4.014, 4.257], [0.0, 8.028, 4.257], [-4.014, 4.014, 4.257], [-4.014, 8.028, 4.257], [0.0, 0.0, 4.257], [-0.044, 6.019, 5.665], [-4.013, 2.0, 5.665], [-4.022, 6.024, 5.67], [-4.006, 10.038, 5.675], [-0.02, 2.009, 5.703], [1.974, 6.042, 7.037], [-6.016, 6.028, 7.096], [-1.99, 9.984, 7.096], [-2.043, 2.006, 7.127], [-2.039, 6.028, 7.121], [2.006, 4.072, 8.46], [-5.975, 3.982, 8.48], [1.93, 7.998, 8.518], [-2.111, 4.019, 8.559], [-1.963, 8.009, 8.567], [-4.021, 11.974, 9.784], [-0.02, 4.066, 9.83], [-4.025, 8.162, 9.898], [-4.089, 4.2, 10.07], [0.021, 8.024, 10.126], [-0.122, 1.964, 11.129], [-4.516, 6.221, 11.346], [-3.767, 10.131, 11.399], [-0.131, 5.861, 11.506], [-4.187, 3.003, 12.281], [-6.502, 4.372, 12.716], [-0.809, 8.346, 12.834], [2.192, 6.806, 13.14], [-2.497, 5.195, 13.021], [0.709, 3.644, 13.144], [-1.914, 1.88, 13.094], [-4.144, 8.096, 13.198], [-0.172, 6.068, 14.456], [-4.312, 3.163, 15.141], [-5.283, 6.07, 15.219], [-3.162, 10.152, 15.264], [-0.121, 0.961, 15.316], [0.89, 8.391, 15.496], [-1.337, 3.771, 15.492], [-2.355, 7.205, 15.48], [2.024, 5.001, 15.598], [-6.176, 4.079, 17.606], [-2.26, 2.096, 17.77], [-4.206, 8.066, 17.706], [-0.224, 6.102, 17.533], [2.828, 7.144, 17.635], [-1.203, 9.168, 17.663], [0.776, 3.036, 17.65], [-3.249, 5.037, 17.598], [-3.22, 10.124, 19.839], [0.778, 8.085, 19.849], [-5.237, 6.072, 19.869], [-1.214, 4.105, 19.853], [-0.209, 1.09, 19.874], [-4.213, 3.087, 19.939], [1.79, 5.075, 19.808], [-2.239, 7.093, 19.817], [-6.307, 4.093, 22.11], [-2.182, 2.023, 22.1], [-4.238, 8.124, 22.046], [-0.196, 6.107, 22.013], [2.799, 7.062, 22.011], [-1.254, 9.104, 22.048], [0.765, 3.116, 22.075], [-3.196, 5.089, 22.072]]}}], "notes_on_the_results": {"notes": ["in cell 1 the two interfaces together are rich in the semiconductor's anions, as the search could choose among a face's endings and add atoms; a real contact with fewer to draw on could have another barrier", "in its cell the two crystals have mixed, so the interface isn't abrupt: the barrier there is that of the mixed layer found, and not of the contact's own crystal and face, and the interface energy includes the heat of that reaction, as far as this thin cell and short search let it go", "the search could add or remove atoms at the chemical potentials given, as if from a reservoir, and the interface energy includes what that gained; had the two crystals been their only source, with pure elements left over, the same cells would give 0.69 J/m², or less if those elements reacted in turn"]}, "run_times": ["structure search with the learned potential PET-MAD (143 atoms): 500 s on 16 vCPUs (AMD EPYC).", "r²SCAN relaxation in our DFT code (143 atoms): 130 s on 16 vCPUs (AMD EPYC).", "r²SCAN single point in our DFT code (143 atoms): 229 s on 60 vCPUs (AMD EPYC)."]}